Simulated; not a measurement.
{"formula": "Sr2GaSbS5", "space_group": "Cmc2_1", "property": "spin–orbit splittings at the band edges", "method": {"name": "r²SCAN with spin–orbit coupling", "program": "dft", "known_error": "In our tests on 11 semiconductors with no atom heavier than tellurium, r²SCAN's split-off energies were typically 5% under the measured ones (in Carrier and Wei, arXiv:cond-mat/0403409), while its gaps are usually too narrow, and its spin splittings have had only one test against measurement (Sakano et al., arXiv:1205.3005)."}, "notes": ["The bands, and so the gap, were made self-consistent with spin–orbit coupling, with no atom moved.", "Coordinates of k are in the reciprocal axes of the conventional cell.", "The remaining notes are on the crystal's structure and ground state.", "The gap in r²SCAN is typically 20 to 30% too narrow, by our tests."], "values": {"r²SCAN_gap_without_the_coupling_eV": 1.59, "r²SCAN_gap_with_the_coupling_eV": 1.57, "valence_top_at": "near k = (0.22, 1, 0)", "conduction_bottom_at": "near k = (0, 0.08, 0)", "valence_spin_splitting_meV": 1, "conduction_spin_splitting_meV": 12, "conduction_spin_splitting_coefficient_α_eV_Å": 0.2}, "structure": {"cell": {"a": 3.949, "b": 17.59, "c": 12.548}, "sites": [["Sr", "4a", 0, 0.1132, 0], ["Sr", "4a", 0, 0.1268, 0.3528], ["Ga", "4a", 0, 0.452, 0.2653], ["Sb", "4a", 0, 0.202, 0.6461], ["S", "4a", 0, 0.0153, 0.6749], ["S", "4a", 0, 0.2858, 0.0006], ["S", "4a", 0, 0.3249, 0.3078], ["S", "4a", 0, 0.3405, 0.6745], ["S", "4a", 0, 0.4917, 0.9253]], "relaxed_in": "r²SCAN", "starting_structure": "a calculated one from the Alexandria database"}, "ground_state": {"method": "r²SCAN", "program": "dft", "energy_above_hull_meV_per_atom": 31, "magnetic_order": "none"}, "notes_on_the_results": {"notes": ["Without the coupling, neither edge is a threefold level that lies clear of the other bands, so no split-off energy is given.", "Spins at the valence edge: the band's two branches lie 1.2 meV apart. The edge is a valley away from the k-points at which time reversal makes them meet, so it has no linear coefficient. Of such points the band comes nearest to the edge at the zone-boundary point k = (0, 1, 0), 251 meV lower, near which its branches part by 2αk, with α of 0.05 eV Å along [0 1 0], under 0.05 along [1 0 0], and next to nothing at right angles to both.", "Spins at the conduction edge: the band's two branches lie 12 meV apart. The edge lies 0.030 Å⁻¹ from Γ, where time reversal makes them meet, and 3.6 meV lower than the band there. Near Γ they part by 2αk, with a linear coefficient α of 0.20 eV Å along [0 1 0], 0.06 along [1 0 0], and next to nothing at right angles to both. The spins keep mostly to one axis, along [1 0 0]. Their component along it makes up 93% of their squared length, with each direction of k weighted by its splitting squared. Rashba's pattern makes up 75% of the spins' squared length, with the same weights."]}, "run_times": {"this_property": ["r²SCAN+SOC single point with band energies (18 atoms, 24 k-points, with a search for the band edges over many further k-points): 2.0 min on 16 vCPUs (AMD EPYC)."]}}